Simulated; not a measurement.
{"formula": "Pb2MgWO6", "space_group": "Fm-3m", "property": "Seebeck coefficient against doping and temperature", "of": {"carriers": "holes"}, "method": {"name": "Boltzmann equation at a constant relaxation time, on HSE06's bands with spin–orbit coupling, as our own script fitted them to its levels and r²SCAN's", "program": "The DFT code and BoltzTraP2 26.3.1", "known_error": "In our only tests with gaps over 1 eV in r²SCAN, on three oxides and TiCoSb, whose gaps reach 2.2 eV, it fell short of all 14 measured coefficients, typically by a third."}, "notes": ["BoltzTraP2 interpolated the bands from 82 k-points that symmetry leaves distinct, and misses further points near the edges by about 2 meV.", "Each mass is that of one parabolic band with as many holes and the same conductivity or Seebeck coefficient.", "While one sign of carrier conducts, the coefficient depends on how the relaxation time changes with energy, and not on its length. The second set of values has scattering in proportion to the density of states, which in doped crystals missed measurements by more, nearly always falling short, and sometimes had the wrong sign.", "The highest power factor is sought among the dopings of 10¹⁷ to 10²¹ per cm³ that give the coefficient the carriers' own sign, and leave the Fermi level within 0.5 eV of the gap.", "Doping only moves the Fermi level in the static crystal's bands, which is crude at 10²¹ per cm³. Phonon drag and polarons are left out, and whether the crystal can be so doped or so heated isn't calculated.", "The remaining notes are on the crystal's structure and ground state.", "A real form can lie above another if it is made at high pressure or temperature. DFT can also misrank two forms, as r²SCAN puts rutile above anatase, and hcp Co above bcc.", "The gap in r²SCAN is typically 20 to 30% too narrow, by our tests."], "values": {"net_doping_per_cm3": [1e+18, 1e+19, 1e+20, 1e+21], "seebeck_coefficient_microvolt_per_K": {"300 K": [504, 308, 133, 30], "600 K": [596, 399, 209, 64], "900 K": [652, 454, 260, 104]}, "seebeck_coefficient_with_scattering_by_density_of_states_microvolt_per_K": {"300 K": [453, 259, 96, 9], "600 K": [546, 349, 164, 17], "900 K": [596, 398, 206, 36]}, "conductivity_over_relaxation_time_1e18_per_ohm_m_s": {"300 K": [0.06, 0.6, 5.8, 50], "600 K": [0.057, 0.57, 5.6, 47], "900 K": [0.053, 0.52, 5.1, 41]}, "fermi_level_below_the_valence_band_top_eV": {"300 K": [-0.09, -0.03, 0.06, 0.3], "600 K": [-0.23, -0.11, 0.03, 0.29], "900 K": [-0.4, -0.22, -0.03, 0.25]}, "conductivity_mass_in_electron_masses": {"300 K": [0.47, 0.47, 0.49, 0.56], "600 K": [0.49, 0.49, 0.5, 0.6], "900 K": [0.54, 0.54, 0.55, 0.69]}, "seebeck_mass_in_electron_masses": {"300 K": [1.1, 1.1, 1.1, 1.0], "600 K": [1.1, 1.1, 1.1, 1.1], "900 K": [1.1, 1.1, 1.1, 1.3]}, "highest_power_factor_over_relaxation_time_1e10_W_per_m_K2_s": {"300 K": 10, "600 K": 27, "900 K": 47}, "doping_at_that_power_factor_per_cm3": {"300 K": 1e+20, "600 K": 3e+20, "900 K": 5e+20}, "seebeck_coefficient_at_that_power_factor_microvolt_per_K": {"300 K": 126, "600 K": 141, "900 K": 146}, "gap_of_these_bands_eV": 3.42}, "structure": {"cell": {"a": 7.971}, "sites": [["Pb", "8c", 0.25, 0.25, 0.25], ["Mg", "4a", 0, 0, 0], ["W", "4b", 0.5, 0.5, 0.5], ["O", "24e", 0.2591, 0, 0]], "relaxed_in": "r²SCAN", "starting_structure": "a calculated one from the Materials Project"}, "ground_state": {"method": "r²SCAN", "program": "dft", "energy_above_hull_meV_per_atom": 16, "magnetic_order": "none"}, "notes_on_the_results": {"notes": ["The bands are r²SCAN's, corrected by a fit to HSE06's own levels at 72 k-points. Near the edges the fit misses a point that is left out of it by about 14 meV, on average.", "The bands have a gap of 3.42 eV, against a gap of 2.72 eV in r²SCAN with spin–orbit coupling.", "Within 0.3 eV of their top, the valence bands have maxima at X (3 valleys). Valleys with a barrier of under 15 meV between them count as one.", "The remaining notes are on the crystal's structure and ground state.", "The crystal lies 16 meV per atom above another structure of this formula, a measured one (COD 1001662) in space group Pnma."]}, "run_times": {"this_property": ["r²SCAN+SOC single point with band energies, 4 runs (10 atoms, 4×4×4 k-mesh): from 7 s (bands at 4 k-points) to 18 s (bands at 20 k-points) on 4 vCPUs (Intel Xeon), summing to 49 s.", "r²SCAN+SOC single point with band energies (10 atoms, 4×4×4 k-mesh, bands at 68 k-points): 12 s on 16 vCPUs (Intel Xeon).", "Gaussian-process model of a hybrid's correction to the bands, 4 runs: 1 to 2 s each on 4 vCPUs (Intel Xeon), summing to 5 s.", "HSE06+SOC single point with band energies, 3 runs (10 atoms, 3×3×3 k-mesh, light settings): from 31 s to 65 s (both of those: bands at 20 k-points) on 16 vCPUs (Intel Xeon), summing to 2.4 min.", "BoltzTraP2, band interpolation and Boltzmann transport (10 atoms, 8 bands, 82 irreducible k-points): 5 s on 4 vCPUs (Intel Xeon).", "BoltzTraP2, band interpolation and search for valleys (10 atoms, 8 bands, 82 irreducible k-points): 3 s on 4 vCPUs (Intel Xeon).", "Together these used 45 vCPU-minutes."]}}